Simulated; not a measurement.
{"material": "amorphous SiO₂/largely crystalline HfO₂ with an oxide layer of 75% Rb and 25% Mg", "family": "dipole layers between amorphous silica and largely crystalline hafnia", "design": {"dopant": "Rb", "codopant": "Mg", "share": 25}, "added_cations_1e14_per_cm2": {"Mg": 1.81, "Rb": 5.44}, "method": "Learned potentials made this structure. NEP89 quenched the two films, and PET-MAD relaxed them, and then, with every mass set to 25 u, melted the middle of the stack at 5000 K, held it at 3200 K for 4.5 ps, cooled it to 1400 K in 9 ps and then to 100 K, and relaxed it. r²SCAN at 500 eV (PAW, Γ point, dipole correction) then relaxed it for up to 12 steps, towards 0.12 eV/Å. Atoms tagged 0 stayed where the potentials put them, and those tagged 2 moved as one body. The undoped stacks' and crystalline oxides' values were calculated beforehand in the DFT code, with the same PAW files. A threshold shift is the vacuum step of a blank, which is the same stack with a layer of HfO₂, less this stack's.", "check_against_measurements": "This method missed its check: for six elements, differences between mean shifts were 0.32 V off, where 0.25 was allowed and predicting no change gives 0.44. That supports a large change's direction, and not its size. The other quantities are unchecked. No measured shift was compared for Rb.", "limits": "There is no silicon channel, gate metal or fixed charge, and the layer was put at the interface by hand. The potentials have no explicit long-range electrostatics. PET-MAD's energies favour large dipoles more than r²SCAN's do, so it probably exaggerates differences between layers. The slab's free faces can set its gap. The melt's height is fixed by an assumed volume for each oxide, which the added thickness mostly repeats.", "note": "This is one small glass. Its step scatters from glass to glass by 0.6 to 1.2 V, depending on the layer, so only the mean of many is a prediction. A state's shares are as the DFT code divides it among the atoms, and another division would give other shares.", "zero_of_the_shifts": "The blank only adds HfO₂ to HfO₂, which should shift nothing, yet its vacuum step lies 0.26 ± 0.05 V from that of the stack with no layer, for an unknown cause. So the zero of these shifts is unsure by about that much, and those from the blank were mostly more negative than the measured ones.", "threshold_shift_of_all_cells_V": {"mean": -1.719, "standard_error": 0.12, "cells": 122, "mean_from_the_stack_with_no_layer": -1.463}, "r2SCAN": {"vacuum_step_hafnia_less_silica_eV": -0.03, "slab_gap_eV": 3.977, "highest_filled_state_shares": {"O": 0.96, "Si": 0.0, "Hf": 0.04, "Rb": 0.0, "Mg": 0.0}, "lowest_empty_state_shares": {"O": 0.62, "Si": 0.15, "Hf": 0.05, "Rb": 0.17, "Mg": 0.01}, "threshold_shift_V": -1.63, "largest_force_left_eV_per_angstrom": 0.275, "dopants": {"Mg": {"effective_coordination_number": 4.12, "oxygen_bond_angstrom": 2.033, "share_of_its_oxygens_on_Si": 0.12, "share_of_its_oxygens_on_Hf": 0.88}, "Rb": {"effective_coordination_number": 5.47, "oxygen_bond_angstrom": 2.964, "share_of_its_oxygens_on_Si": 0.77, "share_of_its_oxygens_on_Hf": 0.33}}, "Si_O_Si_bridges": 42, "oxygens_on_one_Si": 12, "O_O_bonds": 0}, "structure_from_the_learned_potentials": {"cell_angstrom": [10.5, 10.5, 29.0], "elements": "O O O O O O Si O O O O Si O Si O O O O O O Si Si O O O Si O O Si Si O O Si O O O Si Si O O O Si O Si O Si O O O O O Si Si Si O O Si Si O Si O Si O Si O O O Si O O O Si O Hf Hf O O Hf O Hf Hf O O Hf O O Hf O O O O O Hf Hf Hf O O O O O O Hf O Hf O O O Hf O Hf O Hf Hf Hf O O Hf O O O O O O Hf O O O O O O O O Hf O O O Hf Hf O O Hf Hf O O Rb Rb O O Rb Rb Mg Rb O O O Mg Rb", "tags": "0111001010010010101010111001010000101100101101000110011100100100110111011222112211222222211111112221222212221112211111212111122211211221212221111111111111111", "positions_angstrom": [[5.513, 0.102, 5.462], [9.477, 0.586, 9.582], [1.217, 4.874, 13.156], [5.539, 6.983, 10.621], [1.048, 9.253, 6.225], [4.401, 6.578, 8.35], [4.321, 3.431, 9.566], [0.268, 1.223, 5.421], [0.671, 7.288, 15.951], [9.171, 1.807, 7.407], [7.974, 6.078, 5.292], [2.101, 7.533, 16.646], [6.774, 4.021, 6.271], [9.333, 6.546, 8.034], [8.279, 0.887, 11.92], [2.059, 8.61, 8.539], [8.928, 8.926, 11.002], [5.366, 3.629, 8.352], [9.575, 6.851, 9.614], [2.837, 3.448, 8.912], [4.912, 7.776, 9.33], [8.251, 4.642, 6.071], [4.642, 4.555, 10.668], [3.517, 3.622, 17.721], [2.731, 6.031, 16.86], [6.03, 10.327, 8.476], [4.247, 4.987, 6.308], [6.825, 0.008, 9.9], [10.263, 1.562, 8.559], [2.359, 9.318, 9.914], [8.074, 7.434, 7.48], [4.642, 2.486, 6.053], [9.298, 1.867, 5.787], [9.106, 3.44, 5.349], [9.754, 8.93, 17.434], [2.879, 0.58, 5.961], [8.362, 10.482, 10.65], [1.55, 5.767, 11.937], [4.71, 0.629, 7.935], [7.489, 8.835, 5.366], [3.615, 0.797, 12.581], [4.408, 0.924, 6.345], [0.98, 8.939, 10.679], [3.26, 1.38, 11.184], [7.22, 0.104, 7.422], [3.842, 4.879, 16.719], [5.75, 8.758, 8.239], [9.016, 5.047, 7.46], [2.831, 7.26, 6.405], [2.118, 2.599, 11.246], [2.556, 0.381, 10.096], [1.318, 0.357, 6.341], [1.547, 7.996, 7.132], [1.595, 3.502, 9.997], [3.129, 6.367, 11.848], [1.333, 5.013, 10.466], [7.268, 7.373, 6.046], [4.265, 6.544, 6.728], [0.314, 6.944, 11.876], [5.257, 3.793, 6.74], [1.049, 0.831, 7.878], [4.698, 5.896, 11.573], [5.643, 7.14, 6.086], [7.098, 10.354, 5.81], [4.556, 2.047, 10.372], [3.845, 8.688, 10.188], [0.276, 7.023, 7.414], [3.71, 10.045, 16.312], [4.187, 4.548, 15.179], [0.229, 2.919, 9.316], [8.124, 0.929, 5.149], [10.194, 7.922, 10.724], [5.942, 1.945, 19.6], [0.381, 1.938, 23.421], [0.382, 7.193, 23.419], [5.634, 3.091, 23.842], [4.251, 9.809, 17.835], [6.664, 9.002, 16.285], [9.136, 8.342, 23.844], [9.133, 9.778, 22.315], [0.282, 8.889, 19.13], [2.243, 4.499, 20.158], [2.127, 8.34, 23.845], [7.381, 7.194, 23.424], [7.381, 0.688, 21.834], [3.881, 0.688, 21.832], [2.132, 4.527, 22.322], [5.632, 8.342, 23.851], [9.132, 5.9, 23.792], [5.327, 5.52, 17.063], [2.715, 0.791, 16.21], [7.123, 3.823, 15.001], [6.192, 6.166, 18.708], [3.8, 8.895, 19.489], [8.535, 3.892, 16.448], [0.488, 0.403, 18.321], [7.385, 3.415, 22.028], [3.882, 5.94, 21.837], [0.385, 5.931, 21.839], [4.641, 7.146, 19.23], [0.383, 3.405, 22.03], [3.881, 7.19, 23.423], [5.629, 0.65, 23.789], [2.131, 9.775, 22.314], [5.121, 10.13, 15.502], [0.382, 8.655, 22.021], [2.135, 5.898, 23.794], [5.633, 4.531, 22.318], [2.53, 1.742, 19.61], [3.756, 3.184, 19.722], [8.664, 1.821, 19.618], [5.631, 9.779, 22.32], [9.136, 4.529, 22.321], [7.364, 3.349, 19.786], [10.054, 5.016, 17.399], [5.655, 4.542, 20.118], [0.168, 1.511, 19.854], [7.314, 10.412, 17.744], [2.13, 3.087, 23.85], [2.014, 9.51, 20.245], [3.882, 3.413, 22.033], [9.137, 4.438, 20.236], [10.267, 6.925, 19.012], [7.202, 0.243, 19.627], [2.997, 8.611, 15.785], [9.131, 0.648, 23.788], [3.883, 8.662, 22.034], [0.381, 0.681, 21.836], [2.068, 8.173, 18.155], [7.38, 7.45, 17.777], [7.381, 5.941, 21.84], [8.144, 9.656, 15.315], [9.45, 6.96, 16.973], [9.132, 3.09, 23.847], [5.63, 5.9, 23.792], [5.607, 9.657, 20.211], [7.382, 1.944, 23.417], [0.326, 4.954, 19.323], [7.381, 8.662, 22.033], [2.13, 0.646, 23.786], [3.881, 1.94, 23.418], [6.018, 5.504, 14.914], [0.542, 3.043, 18.686], [9.199, 9.853, 20.171], [9.029, 5.29, 13.112], [4.417, 8.737, 13.202], [8.324, 5.912, 15.648], [9.268, 2.11, 16.233], [10.251, 10.033, 13.668], [6.389, 1.423, 13.86], [9.095, 0.232, 16.832], [2.342, 2.724, 14.199], [7.404, 4.304, 18.072], [5.575, 5.682, 12.9], [6.024, 7.455, 15.168], [1.918, 1.752, 17.673], [7.626, 3.141, 10.133]]}, "structure_after_r2SCAN": {"cell_angstrom": [10.5, 10.5, 29.0], "elements": "O O O O O O Si O O O O Si O Si O O O O O O Si Si O O O Si O O Si Si O O Si O O O Si Si O O O Si O Si O Si O O O O O Si Si Si O O Si Si O Si O Si O Si O O O Si O O O Si O Hf Hf O O Hf O Hf Hf O O Hf O O Hf O O O O O Hf Hf Hf O O O O O O Hf O Hf O O O Hf O Hf O Hf Hf Hf O O Hf O O O O O O Hf O O O O O O O O Hf O O O Hf Hf O O Hf Hf O O Rb Rb O O Rb Rb Mg Rb O O O Mg Rb", "tags": "0111001010010010101010111001010000101100101101000110011100100100110111011222112211222222211111112221222212221112211111212111122211211221212221111111111111111", "positions_angstrom": [[5.513, 0.102, 5.462], [9.466, 0.636, 9.625], [1.255, 4.778, 13.049], [5.45, 6.966, 10.634], [1.048, 9.253, 6.225], [4.401, 6.578, 8.35], [4.32, 3.448, 9.583], [0.268, 1.223, 5.421], [-0.797, 7.777, 16.11], [9.171, 1.807, 7.407], [7.974, 6.078, 5.292], [0.636, 8.044, 16.818], [6.774, 4.021, 6.271], [9.333, 6.546, 8.034], [8.178, 0.922, 11.951], [2.059, 8.61, 8.539], [8.906, 8.973, 11.015], [5.366, 3.629, 8.352], [9.523, 6.878, 9.606], [2.837, 3.448, 8.912], [4.897, 7.792, 9.333], [8.251, 4.642, 6.071], [4.573, 4.558, 10.735], [2.179, 4.302, 17.878], [1.369, 6.588, 16.8], [6.03, 10.327, 8.476], [4.247, 4.987, 6.308], [6.819, 0.016, 9.892], [10.263, 1.562, 8.559], [2.326, 9.282, 9.939], [8.074, 7.434, 7.48], [4.642, 2.486, 6.053], [9.298, 1.867, 5.787], [9.106, 3.44, 5.349], [8.389, 9.416, 17.618], [2.879, 0.58, 5.961], [8.326, 10.525, 10.675], [1.393, 5.738, 11.846], [4.71, 0.629, 7.935], [7.489, 8.835, 5.366], [3.549, 0.826, 12.574], [4.408, 0.924, 6.345], [0.992, 8.784, 10.722], [3.188, 1.389, 11.177], [7.22, 0.104, 7.422], [2.594, 5.518, 16.852], [5.75, 8.758, 8.239], [9.016, 5.047, 7.46], [2.831, 7.26, 6.405], [2.064, 2.621, 11.217], [2.428, 0.354, 10.154], [1.318, 0.357, 6.341], [1.547, 7.996, 7.132], [1.57, 3.512, 9.958], [2.893, 6.469, 11.63], [1.189, 5.014, 10.373], [7.268, 7.373, 6.046], [4.265, 6.544, 6.728], [0.103, 6.85, 11.942], [5.257, 3.793, 6.74], [1.049, 0.831, 7.878], [4.47, 5.981, 11.555], [5.643, 7.14, 6.086], [7.098, 10.354, 5.81], [4.494, 2.039, 10.363], [3.854, 8.752, 10.157], [0.276, 7.023, 7.414], [2.282, 10.519, 16.485], [3.082, 5.178, 15.358], [0.221, 2.934, 9.262], [8.124, 0.929, 5.149], [10.11, 7.895, 10.78], [4.47, 2.436, 19.754], [-1.144, 2.448, 23.623], [-1.143, 7.703, 23.622], [4.109, 3.601, 24.045], [2.88, 10.119, 17.949], [5.203, 9.511, 16.478], [7.61, 8.852, 24.046], [7.607, 10.288, 22.518], [-1.2, 9.398, 19.386], [0.726, 5.026, 20.345], [0.601, 8.85, 24.048], [5.856, 7.704, 23.626], [5.856, 1.199, 22.037], [2.356, 1.198, 22.035], [0.607, 5.037, 22.525], [4.107, 8.852, 24.054], [7.607, 6.41, 23.995], [3.981, 6.195, 17.363], [1.304, 1.286, 16.45], [5.726, 4.077, 15.452], [4.804, 6.7, 19.025], [2.336, 9.379, 19.694], [7.176, 4.289, 16.764], [-1.044, 0.915, 18.566], [5.86, 3.925, 22.23], [2.356, 6.45, 22.04], [-1.14, 6.441, 22.042], [3.241, 7.662, 19.553], [-1.142, 3.916, 22.232], [2.356, 7.701, 23.626], [4.104, 1.161, 23.992], [0.605, 10.286, 22.516], [3.662, 10.623, 15.621], [-1.144, 9.165, 22.223], [0.609, 6.408, 23.996], [4.108, 5.041, 22.52], [1.056, 2.313, 19.674], [2.263, 3.767, 19.839], [7.173, 2.319, 19.849], [4.106, 10.289, 22.522], [7.61, 5.039, 22.524], [5.864, 3.836, 20.026], [8.699, 5.574, 17.6], [4.154, 5.04, 20.319], [-1.322, 2.057, 20.084], [5.874, 10.914, 17.941], [0.604, 3.598, 24.053], [0.53, 10.021, 20.427], [2.357, 3.924, 22.236], [7.627, 4.96, 20.458], [8.714, 7.453, 19.258], [5.704, 0.741, 19.822], [1.444, 9.17, 15.918], [7.605, 1.158, 23.99], [2.357, 9.172, 22.237], [-1.144, 1.191, 22.038], [0.602, 8.598, 18.352], [5.978, 7.966, 17.98], [5.855, 6.451, 22.042], [6.736, 10.117, 15.554], [7.945, 7.476, 17.258], [7.607, 3.6, 24.05], [4.105, 6.41, 23.994], [4.089, 10.194, 20.405], [5.857, 2.455, 23.619], [-1.175, 5.488, 19.577], [5.856, 9.172, 22.235], [0.605, 1.156, 23.988], [2.356, 2.451, 23.621], [4.996, 5.954, 15.071], [-1.022, 3.585, 18.909], [7.674, 10.316, 20.369], [9.755, 5.518, 14.618], [3.043, 8.834, 13.449], [6.991, 6.263, 15.836], [8.056, 2.571, 16.474], [9.273, 10.128, 14.285], [5.956, 1.636, 13.827], [7.677, 0.711, 17.08], [2.522, 2.747, 14.321], [6.01, 4.825, 18.34], [5.051, 5.881, 13.046], [4.745, 7.914, 15.357], [0.292, 2.234, 17.795], [7.832, 3.369, 10.489]]}, "run_times": ["melt and quench of 2 cells with the learned potential PET-MAD, 64 runs (157 atoms): 2,213 to 6,063 s each on 4 vCPUs (AMD EPYC, Intel Xeon).", "r²SCAN relaxation, 122 runs (157 atoms): 121 to 1,077 s each on 16 vCPUs (AMD EPYC, Intel Xeon).", "HSE06 single point, 4 runs (157 atoms): 434 to 821 s each on 16 vCPUs (AMD EPYC, Intel Xeon)."]}